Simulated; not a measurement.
{"formula": "Sc3Ga5O12", "space_group": "Ia-3d", "property": "point defect", "of": {"defect": "Si on Ga's site", "site": ["Ga", "24d", 0.375, 0, 0.25]}, "method": {"name": "DD-RSH-CAM supercell at one k-point, with the atoms held where r²SCAN left them after a search in PBEsol, and corrected for its size", "program": "VASP 6.6.1, with our DFT code for the band gap and the permittivities, and pydefect 0.10.1 for the correction", "known_error": "Seventeen donors' levels were 0.19 eV from measured ones on average, but the six deeper than 0.1 eV were 0.4 off and the worst 1.7."}, "notes": ["Only the nearest neighbours are listed, so longer bonds may be left out.", "In our tests on nine oxides of Zn, Cd or main-group metals, DD-RSH-CAM's gap was always wider than the measured one, by 0.7 eV on average. So this gap may be too wide, and levels may lie nearer one edge or both than is given.", "The remaining notes are on the crystal's structure and ground state.", "The gap in r²SCAN is typically 20 to 30% too narrow, by our tests."], "caution": "Some of these results are doubtful; see the notes after them.", "structure": {"cell": {"a": 11.95}, "sites": [["Sc", "24c", 0.125, 0, 0.25], ["Ga", "16a", 0, 0, 0], ["Ga", "24d", 0.375, 0, 0.25], ["O", "96h", 0.0242, 0.0596, 0.6519]], "relaxed_in": "r²SCAN", "starting_structure": "a calculated one from the Alexandria database"}, "values": {"host_band_gap_eV": 6.74, "stable_charges": [1, 0], "further_charges_may_be_stable": true, "transition_levels": [{"charges": "+1/0", "above_valence_band_eV": null, "below_conduction_band_eV": null}]}, "ground_state": {"method": "r²SCAN", "program": "our DFT code", "energy_above_hull_meV_per_atom": 51, "magnetic_order": "none"}, "notes_on_the_results": {"notes": ["Charges from +1 to −1 were calculated, in a supercell of 80 atoms whose images lie 10.3 Å apart. There, at one mean-value k-point, away from Γ, VASP relaxed eleven defect structures with PBEsol, and then, with r²SCAN, the best at each charge that the defect held. A relaxation stops, often at its first step in the second functional, once it is predicted to gain under 4 meV more in the first or 8 meV in the second, and that gain is counted. One that runs out of steps may have up to 50 meV left. The size correction (after Kumagai and Oba) uses a static permittivity of 21. Of two sites it is on the one that is lowest at a charge of +1, by 0.86 eV in PBEsol. Its other charges were started only there, and on another site its levels may differ.", "VASP then ran DD-RSH-CAM on three of the defect's structures and on the perfect cell, with the atoms held. Those are the states that were stable in r²SCAN or might become so, and the hybrid hasn't tested any other charge. The valence-band top is the perfect cell's highest level, moved by r²SCAN's step from its k-point to the true top, and the gap of 6.7 eV is DD-RSH-CAM's by our DFT code. DD-RSH-CAM's share of exact exchange falls from 100% at short range to 24% at long range, which is the inverse of the crystal's electronic permittivity, and is half way between at 0.3 Å.", "As the Fermi level rises through the gap, the defect's charge goes from +1 to 0. (+1/0) isn't settled: at a charge of 0, the study in r²SCAN, with self-interaction taken out, traps its electron, and the hybrid binds it less than that study does, and by under 0.6 eV if at all, on a structure from that study. It isn't known whether the defect can turn negative.", "Counting from the valence-band top, the study from r²SCAN's energies, in HSE06's gap of 5.4 eV, has (+1/0) at 4.97 eV. That puts (+1/0) 0.47 eV below HSE06's conduction-band bottom. That study's energy at a charge of 0 isn't plain r²SCAN's, whose self-interaction tends to spread a carrier. The trapped electron's energy is taken from its orbital, as calculated in the same structure without that carrier.", "At a charge of +1, it has 4 O at 1.63 Å, where Ga had 4 O at 1.83 Å.", "With self-interaction taken out, the study in r²SCAN traps an electron 0.47 eV from the conduction-band bottom, at a charge of 0. Methods can differ by half an eV or more on such a carrier, even on one structure.", "These further numbers aren't settled. A state at a charge of 0 isn't counted, since a carrier is bound less than in r²SCAN with its self-interaction taken out. If it is counted, then by DD-RSH-CAM's own states, at +1, 0 and −1, (+1/0) lies 0.02 eV below the conduction-band bottom.", "No starting structure put a second electron into the first one's distortion, so a state with two may lie lower than any here, which would deepen its level or add one."]}, "run_times": {"this_property": ["Our DFT code, r²SCAN DFPT permittivity and Born charges with their ground state (80 atoms, 3×3×3 k-mesh, further k-points of its own for the field's response): 5 s on one H100 GPU.", "Our DFT code, RPA@r²SCAN dielectric matrix at one q-point with its ground state (80 atoms, 1 k-point, 3,559 empty bands, 100 eV screening cutoff): 6.3 min on 16 vCPUs (AMD EPYC).", "Our DFT code, DD-RSH-CAM single point (80 atoms, 2×2×2 k-mesh): 4.3 min on 16 vCPUs (AMD EPYC).", "Our DFT code, r²SCAN single point (80 atoms, 3×3×3 k-mesh): 19 s on 4 vCPUs (Intel Xeon 6975P-C).", "Our DFT code, HSE06 single point (80 atoms, 2×2×2 k-mesh): 4.2 min on 16 vCPUs (Intel Xeon).", "Our DFT code, r²SCAN single point with band energies (80 atoms, 3×3×3 k-mesh, bands at 4 k-points): 25 s on 4 vCPUs (Intel Xeon 6975P-C).", "Our DFT code, r²SCAN DFPT Γ-point phonons, permittivity and Born charges with their ground state (80 atoms, 3×3×3 k-mesh, further k-points of its own for the field's response): 11 s on one H100 GPU.", "pydefect, finite-size charge corrections, 18 runs: 2 to 4 s each on 4 vCPUs, summing to 40 s.", "Its runs, timed or not, include those on the perfect crystal, and the semilocal search for the defect's structures."]}}